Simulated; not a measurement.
{"formula": "HfCrAl", "space_group": "Imma", "property": "magnetic ground state among collinear orders", "method": {"name": "r²SCAN", "program": "dft", "known_error": "On metals of V to Ni other than oxides and halides in our tests, it told rightly whether a magnet has a net moment or is an antiferromagnet in 82 of 96, made strong magnets' net moments 14% too large on average, and gave moments to 13 of 22 that have no magnetic order. Its competing phases and elements may have used any of our builds. Put on one zero, their energies agreed within 0.13 meV per atom in nine of ten, but about one magnetic run in fifty ended in another state."}, "notes": ["The moments are spins alone, and a site's is that within a sphere whose radius is about 0.4 of its atom's shortest bond.", "The values with spin–orbit coupling rest on a further run, with no atom moved and the spins started along c. All the others leave it out.", "r²SCAN puts the magnetic metals Cr, Fe and Co too low in energy beside many of their compounds, so one that has been made can seem unstable, most of all where that element is among its competing phases.", "Plain r²SCAN's moments in the antiferromagnetic metals that we tested were about right where the measured ones are large, but 1 to 2 μB too high where those are about 2 μB or less. Plain r²SCAN also gives moments, small or large, to many metals that have no magnetic order.", "r²SCAN's large moments on Cr made several metals' volumes over 5% too large in our tests."], "caution": "Some of these results are doubtful; see the notes after them.", "values": {"magnetic_order": "antiferromagnetic", "kind_of_order_is_decided_in_this_method": true, "net_moment_μB_per_formula_unit": 0.0, "site_moments_μB": {"Cr": [2.81, -2.81]}, "with_spin_orbit": {"sizes_of_spin_moments_μB": {"Cr": 2.8}}, "without_it_on_the_same_k_points": {"sizes_of_spin_moments_μB": {"Cr": 2.8}}, "list_of_orders": [{"order": "the ground state's order (spins opposed in all of the Cr–Cr pairs at 2.59 Å and half at 4.55 Å)", "energy_meV_per_magnetic_atom": -307}, {"order": "spins opposed in all of the Cr–Cr pairs at 2.59 Å and none at 4.55 Å", "energy_meV_per_magnetic_atom": -288}, {"order": "spins opposed in all of the Cr–Cr pairs at 2.59 Å and all at 4.55 Å", "energy_meV_per_magnetic_atom": -217}, {"order": "spins opposed in half of the Cr–Cr pairs at 2.59 Å and half at 4.55 Å", "energy_meV_per_magnetic_atom": -94}, {"order": "parallel spins", "energy_meV_per_magnetic_atom": 0}]}, "structure": {"cell": {"a": 5.187, "b": 5.304, "c": 7.4}, "sites": [["Hf", "4e", 0, 0.25, 0.6215], ["Cr", "4c", 0.25, 0.25, 0.25], ["Al", "4a", 0, 0, 0]], "relaxed_in": "r²SCAN", "starting_structure": "a calculated one from the Alexandria database"}, "ground_state": {"method": "r²SCAN", "program": "dft", "energy_above_hull_meV_per_atom": 47}, "notes_on_the_results": {"notes": ["By their coarse meshes of k-points, the list's energies can be several meV off.", "Spins are opposed in all of the Cr–Cr pairs at 2.59 Å.", "This is the lowest state found from 25 collinear starts. The list's distances and energies, per Cr, are from rougher runs with fewer k-points, on one structure close to the final one. With the two compared states relaxed and with the full k-points, this state lies 251 meV per Cr below parallel spins. The list leaves out further states, from +78 up.", "In its magnetic order, a distortion strains the crystal by up to 0.6% and shifts atoms by up to 0.01 Å, which is averaged out in the structure that is given."]}}